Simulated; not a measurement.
{"formula": "Eu3TiO6", "space_group": "Cmc2_1", "property": "band gap", "method": {"name": "HSE06, without phonons or spin–orbit coupling", "program": "dft", "known_error": "In our tests HSE06 and r²SCAN disagreed on which magnets are half-metals, as on Co₂MnSi and Co₂FeSi, and we have no test of one spin's gap against measurement."}, "notes": ["HSE06 exaggerates a metal's splitting of the spins, and can make a half-metal of one that really has no such gap, or no moments.", "The calculation keeps the crystal's symmetry, so it could miss a gap that needs orbitals or charges to order, or atoms to pair.", "The remaining notes are on the crystal's structure and ground state.", "r²SCAN can make the volume of a compound of divalent Eu 5% too small. It also binds trivalent Eu too weakly, by about 0.6 eV for each Eu atom beyond its usual error, in our test against measurement.", "r²SCAN can choose the wrong magnetic order in a metal."], "caution": "The crystal's structure or ground state is in some doubt; see the notes after the results.", "values": {"band_gap_eV": 0.0, "gap_of_one_spin_eV": 5.53}, "structure": {"cell": {"a": 9.162, "b": 11.585, "c": 5.614}, "sites": [["Eu", "4a", 0, 0.101, 0], ["Eu", "8b", 0.1958, 0.3973, 0.032], ["Ti", "4a", 0, 0.3059, 0.5712], ["O", "4a", 0, 0.2885, 0.2439], ["O", "4a", 0, 0.4528, 0.6884], ["O", "8b", 0.151, 0.2403, 0.7293], ["O", "8b", 0.1598, 0.013, 0.268]], "relaxed_in": "r²SCAN", "starting_structure": "a guess, made by putting other elements into another crystal's structure, and relaxing or resizing it with learned potentials"}, "ground_state": {"method": "r²SCAN", "program": "dft", "energy_above_hull_meV_per_atom": 0, "band_gap_eV": 0.0, "magnetic_order": "ferromagnetic", "kind_of_order_is_decided_in_this_method": false}, "notes_on_the_results": {"notes": ["It is a half-metal in HSE06: the minority spin has a gap of 5.53 eV, with the Fermi level about 3.4 eV above the gap's lower edge.", "In r²SCAN it is a half-metal too.", "The remaining notes are on the crystal's structure and ground state.", "Its Eu has a moment of about 6 μB, which marks it as trivalent, or nearly so. The real trivalent ion has no moment in its ground state, since its orbital moment, which is left out here, cancels its spin. r²SCAN also puts its one empty majority-spin 4f level at or just above the Fermi level, which closes any real gap or makes it far too narrow.", "The magnetic order is undecided, since the lowest states are too close to rank with confidence.", "r²SCAN puts europium's filled 4f states too high, which often closes a gap, and then makes its magnetic order unreliable. In that functional the crystal's electrons nearly fill whole bands, so the real one may well be a semiconductor."]}, "run_times": {"this_property": ["HSE06 single point with band energies, 2 runs (20 atoms, 54 k-points, bands at 15 k-points, spin-polarised): 2.8 to 8.1 min each on 16 vCPUs.", "PBEsol+U single point, 2 runs (20 atoms, 8 k-points, spin-polarised): 7 s each on 4 vCPUs (AMD EPYC).", "PBEsol+U search for the lowest filling of the orbitals (20 atoms, 8 k-points, spin-polarised, light settings): 2.0 min on 4 vCPUs (AMD EPYC).", "Together these used 3.0 vCPU-hours."]}}